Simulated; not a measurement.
{"formula": "Li2PbP2O7", "space_group": "R32", "property": "relaxed structure and formation energy", "method": {"name": "r²SCAN", "program": "dft", "known_error": "On oxides and halides in our tests, it missed measured formation enthalpies by 0.07 eV per atom and volumes by 1% on average. Its competing phases and elements may have used any of our builds. Put on one zero, their energies agreed within 0.13 meV per atom in nine of ten, but about one magnetic run in fifty ended in another state."}, "notes": ["A learned potential took the relaxation's first steps, and DFT finished it. No distortion of lower symmetry was looked for, except any that an order of spins or orbitals brings, so the crystal may be unstable against one.", "The values with spin–orbit coupling rest on a further run, with no atom moved. All the others leave it out. In our tests on four compounds of Pb, formation energies lay 0.12 eV per atom below measured enthalpies on average without the coupling, and 0.03 below with it.", "The hull is built from a list of measured and predicted phases of these elements, in the same method. Most of those were relaxed by a learned potential and then loosely by DFT, which in a few left the potential's cell as it was.", "Without spin–orbit coupling, which lowers free atoms of Tl, Pb, Bi and Po, the cohesive energy is too high.", "A label such as O1 counts that element's sites, in the structure's order.", "The formation energy is relative to bcc Li, fcc Pb, black P (measured enthalpies usually start from red P or else from white P, which lies higher) and O₂ molecules.", "Our list of phases has no other structure of this formula, so none was compared.", "The gap in r²SCAN is typically 20 to 30% too narrow, by our tests.", "With spin–orbit coupling a gap in r²SCAN is usually too narrow, so it needn't be nearer the real one than the gap without."], "structure": {"cell": {"a": 5.27, "c": 21.622}, "sites": [["Li", "6c", 0, 0, 0.245], ["Pb", "3a", 0, 0, 0], ["P", "6c", 0, 0, 0.4265], ["O", "3b", 0, 0, 0.5], ["O", "18f", 0.029, 0.2905, 0.4068]], "relaxed_in": "r²SCAN", "before_relaxation": {"source": "a calculated one from the Alexandria database", "space_group": "R32", "cell": {"a": 5.337, "c": 21.855}, "sites": [["Li", "6c", 0, 0, 0.2452], ["Pb", "3a", 0, 0, 0], ["P", "6c", 0, 0, 0.4267], ["O", "3b", 0, 0, 0.5], ["O", "18f", 0.0254, 0.2879, 0.407]]}}, "values": {"formation_energy_eV_per_atom": -2.299, "energy_above_hull_meV_per_atom": 60, "cohesive_energy_eV_per_atom": 5.02, "band_gap_eV": 5.04, "gap_is_direct": false, "least_direct_gap_eV": 5.1, "density_g_per_cm3": 3.78, "volume_Å3_per_atom": 14.45, "magnetic_order": "none", "formation_energy_with_spin_orbit_eV_per_atom": -2.268, "band_gap_with_spin_orbit_eV": 4.39, "least_direct_gap_with_spin_orbit_eV": 4.49, "dimensions_of_bonding": 3, "is_polar": false, "nearest_neighbours_Å": {"P–O": 1.52, "Li–O": 1.85, "Pb–O": 2.58}, "neighbours": {"Li": "3 O at 1.85 Å [LiO₃, with angles of 117°]", "Pb": "6 O at 2.58 Å [PbO₆ trigonal prism]", "P": "4 O (3 at 1.52 and 1 at 1.59 Å)", "O1": "2 P at 1.59 Å (180° apart)", "O2": "1 P at 1.52 Å, 1 Li at 1.85 Å and 1 Pb at 2.58 Å"}, "shortest_distances_of_other_pairs_Å": {"Li–Pb": 3.59}, "lowest_mixture_of_other_formulas": [{"formula": "Li4P2O7", "space_group": "P2_1/c", "share_of_atoms": 0.542, "formation_energy_eV_per_atom": -2.542, "structure_is_from": "the Materials Project"}, {"formula": "Pb2P2O7", "space_group": "P-1", "share_of_atoms": 0.458, "formation_energy_eV_per_atom": -2.141, "structure_is_from": "the Materials Project"}], "energy_above_that_mixture_meV_per_atom": 60}, "notes_on_the_results": {"notes": ["Through its 3 O, Li shares corners with 3 Pb and 3 P. Through its 6 O, Pb shares corners with 6 Li and 6 P. Through its 4 O, P shares corners with 3 Li, 3 Pb and 1 P (P–O–P 180°).", "No moments survive from a start with parallel spins.", "The band gap is indirect, from the zone-boundary point k = (0, 0, 1.5) to the zone-boundary point k = (0.5, 0, 0.5). The least direct gap lies at the zone-boundary point k = (0, 0, 1.5). Here k is in the reciprocal axes of the conventional cell."]}, "run_times": {"relaxation_and_ground_state": ["The learned potential PET-MAD, first guess at the structure, which DFT may not use (12 atoms): 9 s on 4 vCPUs (Intel Xeon).", "r²SCAN single point, 2 runs (12 atoms): 8 s (49 k-points) and 11 s (108 k-points, spin-polarised) on 4 vCPUs (Intel Xeon).", "r²SCAN relaxation (12 atoms, 108 k-points, 8 steps): 26 s on 4 vCPUs (Intel Xeon).", "r²SCAN relaxation (12 atoms, 245 k-points, 2 steps): 6 s on 16 vCPUs (Intel Xeon).", "r²SCAN single point with band energies, 3 runs (12 atoms, 108 k-points): from 12 s (bands at 27 k-points) to 17 s (bands at 51 k-points) on 4 vCPUs (Intel Xeon), summing to 42 s.", "r²SCAN+SOC single point with band energies, 2 runs (12 atoms, 49 k-points): 10 s (with a search for the band edges over many further k-points) and 11 s (bands at 9 k-points) on 16 vCPUs (Intel Xeon).", "Together these used 14 vCPU-minutes."]}}